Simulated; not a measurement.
{"formula": "Cs2U3O8(TeO3)2", "space_group": "P-1", "property": "elastic stiffness", "method": {"name": "r²SCAN, from the stresses under strains of about 1% with the atoms relaxed, at 0 K", "program": "dft", "known_error": "In our tests of r²SCAN on semiconductors and insulators without moments, the bulk modulus was typically 6% from the measured one (167 crystals), and the shear modulus 4%, mostly too high (57)."}, "notes": ["The constants are the independent ones, in Voigt's notation, with x along a and y in the plane of a and b.", "The first three moduli are a polycrystal's, as Hill's means of Reuss's and Voigt's bounds, and they give the sound speeds and the Debye temperature. The hydrostatic bulk modulus is a single crystal's, in the limit of zero pressure. The minimum conductivity is Cahill's estimate of what vibrations alone would carry in the same solid fully disordered, at high temperature, and isn't the crystal's.", "An elastically stable crystal can still have unstable vibrations.", "The values leave out spin–orbit coupling.", "The remaining notes are on the crystal's structure and ground state.", "Where empty 5f levels set the gap, that in r²SCAN can be far narrower than a hybrid functional's, and we haven't tested it against measurement.", "With spin–orbit coupling a gap in r²SCAN is usually too narrow, so it needn't be nearer the real one than the gap without."], "caution": "Some of these results are doubtful; see the notes after them.", "values": {"bulk_modulus_GPa": 24.2, "shear_modulus_GPa": 15.9, "young_modulus_GPa": 39.2, "poisson_ratio": 0.23, "elastically_stable": true, "elastic_constants_GPa": {"C11": 108, "C12": 13.3, "C13": 16.5, "C22": 29.0, "C23": 19.7, "C33": 43.2, "C44": 19.6, "C55": 24.5, "C66": 16.1, "C14": 9.5, "C15": 7.3, "C16": -0.9, "C24": 9.4, "C25": 1.8, "C26": -1.1, "C34": 17.7, "C35": 1.8, "C36": 7.5, "C45": 3.9, "C46": 2.6, "C56": 9.1}, "density_g_per_cm3": 5.84, "hydrostatic_bulk_modulus_GPa": 17.4, "bulk_modulus_bounds_GPa": [17.4, 31.0], "shear_modulus_bounds_GPa": [11.1, 20.8], "universal_anisotropy_index": 5.2, "bulk_over_shear_modulus": 1.52, "young_moduli_along_x_y_z_GPa": [96.1, 17.8, 17.8], "linear_compressibilities_along_x_y_z_per_TPa": [5.23, 27.0, 25.2], "longitudinal_sound_speed_km_per_s": 2.79, "transverse_sound_speed_km_per_s": 1.65, "mean_sound_speed_km_per_s": 1.83, "debye_temperature_K": 201, "minimum_lattice_thermal_conductivity_W_per_m_K": 0.46}, "structure": {"cell": {"a": 7.017, "b": 7.662, "c": 8.616, "alpha": 110.48, "beta": 100.01, "gamma": 99.36}, "sites": [["Cs", "2i", 0.2964, 0.63, 0.1797], ["U", "1a", 0, 0, 0], ["U", "2i", 0.3983, 0.8213, 0.7713], ["Te", "2i", 0.1507, 0.3222, 0.4692], ["O", "2i", 0.033, 0.7722, 0.7461], ["O", "2i", 0.0388, 0.1898, 0.9199], ["O", "2i", 0.2013, 0.581, 0.4991], ["O", "2i", 0.3192, 0.9921, 0.0258], ["O", "2i", 0.3582, 0.2573, 0.3701], ["O", "2i", 0.3742, 0.0046, 0.6876], ["O", "2i", 0.3999, 0.6186, 0.8364]], "relaxed_in": "r²SCAN", "starting_structure": "a measured one from the Crystallography Open Database"}, "ground_state": {"method": "r²SCAN", "program": "dft", "energy_above_hull_meV_per_atom": 0, "magnetic_order": "none"}, "notes_on_the_results": {"notes": ["The crystal is so anisotropic that its polycrystal's moduli are only a rough guide."]}, "run_times": {"this_property": ["r²SCAN relaxation in a fixed cell for the elastic constants, 13 runs (21 atoms, 48 k-points): from 21 s (5 steps) to 42 s (7 steps) on 16 vCPUs (AMD EPYC), summing to 7.0 min."]}}